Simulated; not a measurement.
{"formula": "C13H10CrO5S", "space_group": "P-1", "property": "Bader charges", "method": {"name": "r²SCAN+rVV10, with Bader's analysis of the density", "program": "our DFT code", "known_error": "In our tests on over 100 crystals, our DFT code's and VASP's mean charges of an element differed by 0.01 e in the median, and by about 0.3 e at most, in perchlorates, where our DFT code's match a calculation with all the electrons."}, "notes": ["Sites are numbered by element in the order of the structure's list, and are given only where an element's atoms differ by 0.05 e or more.", "A Bader charge is not an oxidation state: in a salt it's usually smaller, and in an alloy it also counts how the atoms share the space.", "Our own script averages the atoms' charges, and gives any maximum of the density on a bond between two like atoms of a non-metal or metalloid to those atoms."], "caution": "The crystal's structure or ground state is in some doubt; see the notes after the results.", "values": {"mean_charges_e": {"Cr": 1.25, "H": 0.08, "C": 0.31, "O": -1.21, "S": 0.07}, "charges_of_unlike_sites_e": {"C1": 0.88, "C2": 0.87, "C3": 0.86, "C4": -0.15, "C5": -0.02, "C6": -0.03, "C7": -0.04, "C8": 0.92, "C9": 0.46, "C10": -0.19, "C11": 0.42, "C12": -0.01, "C13": 0.0, "O1": -1.23, "O2": -1.24, "O3": -1.22, "O4": -1.22, "O5": -1.16}, "mean_basin_volumes_Å3": {"Cr": 8.2, "H": 6.3, "C": 10.6, "O": 18.3, "S": 20.7}}, "structure": {"cell": {"a": 7.325, "b": 9.429, "c": 10.589, "alpha": 70.89, "beta": 73.57, "gamma": 77.42}, "sites": [["Cr", "2i", 0.1668, 0.2994, 0.2375], ["H", "2i", 0.0277, 0.0759, 0.0723], ["H", "2i", 0.0895, 0.1941, 0.6734], ["H", "2i", 0.174, 0.8964, 0.1066], ["H", "2i", 0.2418, 0.9435, 0.6402], ["H", "2i", 0.2826, 0.0668, 0.018], ["H", "2i", 0.2655, 0.3446, 0.7386], ["H", "2i", 0.3111, 0.4305, 0.4337], ["H", "2i", 0.3986, 0.7516, 0.2363], ["H", "2i", 0.4816, 0.4873, 0.2742], ["H", "2i", 0.4413, 0.5805, 0.5677], ["C", "2i", 0.0038, 0.6943, 0.5945], ["C", "2i", 0.0402, 0.659, 0.8444], ["C", "2i", 0.1582, 0.4999, 0.218], ["C", "2i", 0.1641, 0.0163, 0.0968], ["C", "2i", 0.2341, 0.1502, 0.6868], ["C", "2i", 0.3189, 0.0098, 0.6685], ["C", "2i", 0.334, 0.2354, 0.7231], ["C", "2i", 0.3452, 0.3298, 0.0674], ["C", "2i", 0.4021, 0.2039, 0.3161], ["C", "2i", 0.3974, 0.961, 0.2765], ["C", "2i", 0.459, 0.4099, 0.3775], ["C", "2i", 0.4792, 0.8185, 0.2611], ["C", "2i", 0.4957, 0.0499, 0.3103], ["O", "2i", 0.1123, 0.6716, 0.4976], ["O", "2i", 0.1383, 0.6291, 0.2057], ["O", "2i", 0.1686, 0.6371, 0.8945], ["O", "2i", 0.4586, 0.354, 0.9654], ["O", "2i", 0.5049, 0.2573, 0.3689], ["S", "2i", 0.1613, 0.0403, 0.2602]], "relaxed_in": "r²SCAN+rVV10", "starting_structure": "a measured one from the Crystallography Open Database"}, "ground_state": {"method": "r²SCAN+rVV10", "program": "our DFT code", "energy_above_hull_meV_per_atom": 351, "magnetic_order": "none"}, "notes_on_the_results": {"notes": ["The basins leave out 2% of the cell, where the density is under 0.001 electrons per bohr³.", "The remaining notes are on the crystal's structure and ground state.", "Its volume ends 9% smaller than in the measured structure from which it began. The calculation leaves out thermal and zero-point expansion.", "In our tests on crystals of molecules, so narrow a gap in r²SCAN+rVV10 was typically 25 to 40% narrower than HSE06's."]}, "run_times": {"this_property": ["Our DFT code, r²SCAN+rVV10 single point with Bader charges (60 atoms, 72 k-points): 65 s on 16 vCPUs (AMD EPYC)."]}}